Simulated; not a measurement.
{"formula": "NH4F", "space_group": "P-43m", "property": "electric field gradients and quadrupole couplings", "method": {"name": "r²SCAN+rVV10", "program": "dft", "known_error": "In our tests on 74 crystals, 83 quadrupole couplings of various elements lay typically 10% from the measured ones, and within 25% four times in five, though small ones can be far off."}, "notes": ["The gradients are for atoms at rest. Vzz is the tensor's principal value of largest size. A coupling is the size of eQVzz/h, for the isotope's tabulated quadrupole moment Q (Stone, IAEA, INDC(NDS)-0833, 2021).", "Our tests had no ²H, and no ¹⁴N in a molecule. Where water or a CH₃, NH₃ or NH₄ group turns, a measured coupling is an average, and can be far smaller.", "The remaining notes are on the crystal's structure and ground state.", "In a crystal of molecules, the gap in r²SCAN+rVV10 was typically 35 to 45% narrower than by G₀W₀ in our tests."], "structure": {"cell": {"a": 3.241}, "sites": [["N", "1a", 0, 0, 0], ["H", "4e", 0.1847, 0.1847, 0.1847], ["F", "1b", 0.5, 0.5, 0.5]], "relaxed_in": "r²SCAN+rVV10", "starting_structure": "a calculated one from the Materials Cloud three-dimensional crystals database, as copied in the data set Massive Atomic Diversity"}, "values": {"sites": {"N": {"Vzz_1e21_V_per_m2": 0.0}, "H": {"Vzz_1e21_V_per_m2": 2.53, "asymmetry": 0.0, "Vzz_axis": "along ⟨111⟩ (towards a neighbouring N)", "isotope": "2H", "quadrupole_coupling_size_MHz": 0.175, "highest_NQR_line_MHz": 0.131}, "F": {"Vzz_1e21_V_per_m2": 0.0}}}, "ground_state": {"method": "r²SCAN+rVV10", "program": "dft", "energy_above_hull_meV_per_atom": 0, "magnetic_order": "none"}, "notes_on_the_results": {"notes": ["Among the atoms of H, Vzz lies along 4 different directions."]}, "run_times": {"this_property": ["r²SCAN+rVV10 single point with electric field gradients (6 atoms, 1,024 k-points): 3 s on 4 vCPUs (AMD EPYC)."]}}